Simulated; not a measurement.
{"formula": "Sc2HfGa", "space_group": "P4/mmm", "property": "relaxed structure and formation energy", "method": {"name": "r²SCAN", "program": "dft", "known_error": "On alloys and other crystals with few anions or none in our tests, it missed measured formation enthalpies by 0.05 eV per atom and volumes by 1.5% on average. Its competing phases and elements may have used any of our builds. Put on one zero, their energies agreed within 0.13 meV per atom in nine of ten, but about one magnetic run in fifty ended in another state."}, "notes": ["A learned potential took the relaxation's first steps, and DFT finished it. No distortion of lower symmetry was looked for, except any that an order of spins or orbitals brings, so the crystal may be unstable against one.", "The values with spin–orbit coupling rest on a further run, with no atom moved. All the others leave it out.", "The hull is built from a list of measured and predicted phases of these elements, in the same method. Most of those were relaxed by a learned potential and then loosely by DFT, which in a few left the potential's cell as it was.", "In our tests the cohesive energies of 22 transition metals missed by 0.4 eV per atom on average, and a compound carries its elements' errors in proportion.", "The states at the Fermi level are averaged over about 0.1 eV.", "The formation energy is relative to hcp Sc (ferromagnetic in r²SCAN, unlike the real metal; the moments lower that metal by about 40 meV per Sc atom), hcp Hf and α-Ga.", "Our list of phases has no other structure of this formula, so none was compared."], "structure": {"cell": {"a": 3.231, "c": 8.037}, "sites": [["Sc", "2g", 0, 0, 0.2749], ["Hf", "1c", 0.5, 0.5, 0], ["Ga", "1d", 0.5, 0.5, 0.5]], "relaxed_in": "r²SCAN", "before_relaxation": {"source": "a calculated one from the Alexandria database", "space_group": "P4/mmm", "cell": {"a": 3.234, "c": 8.067}, "sites": [["Sc", "2g", 0, 0, 0.2727], ["Hf", "1c", 0.5, 0.5, 0], ["Ga", "1d", 0.5, 0.5, 0.5]]}}, "values": {"formation_energy_eV_per_atom": -0.312, "energy_above_hull_meV_per_atom": 96, "cohesive_energy_eV_per_atom": 4.63, "band_gap_eV": 0.0, "states_at_fermi_level_per_eV_per_atom": 0.86, "unenhanced_sommerfeld_coefficient_mJ_per_K2_per_mol_of_atoms": 2.04, "density_g_per_cm3": 6.69, "volume_Å3_per_atom": 20.97, "magnetic_order": "none", "formation_energy_with_spin_orbit_eV_per_atom": -0.314, "band_gap_with_spin_orbit_eV": 0.0, "states_at_fermi_level_with_spin_orbit_per_eV_per_atom": 0.89, "dimensions_of_bonding": 3, "is_polar": false, "nearest_neighbours_Å": {"Sc–Ga": 2.91, "Sc–Hf": 3.18}, "neighbours": {"Sc": "4 Ga at 2.91 Å, 4 Hf at 3.18 Å and 5 Sc (4 at 3.23 and 1 at 3.62 Å)", "Hf": "8 Sc at 3.18 Å and 4 Hf at 3.23 Å [cuboctahedron]", "Ga": "8 Sc at 2.91 Å and 4 Ga at 3.23 Å [distorted cuboctahedron]"}, "lowest_mixture_of_other_formulas": [{"formula": "Sc2Ga", "space_group": "P6_3/mmc", "share_of_atoms": 0.65, "formation_energy_eV_per_atom": -0.543, "structure_is_by_analogy": true}, {"formula": "ScHf15", "space_group": "P-6m2", "share_of_atoms": 0.267, "formation_energy_eV_per_atom": -0.004, "structure_is_by_analogy": true}, {"formula": "Sc3Ga2", "space_group": "I4/mcm", "share_of_atoms": 0.083, "formation_energy_eV_per_atom": -0.643, "structure_is_from": "the Materials Project"}], "energy_above_that_mixture_meV_per_atom": 96}, "notes_on_the_results": {"notes": ["No lower state came from starting with parallel or opposed spins. The first, coarse run had moments, which died in the relaxation."]}, "run_times": {"relaxation_and_ground_state": ["The learned potential PET-MAD, first guess at the structure, which DFT may not use (4 atoms): 10 s on 4 vCPUs (Intel Xeon).", "r²SCAN single point, 11 runs: from 4 s (4 atoms, 384 k-points, light settings) to 26 s (8 atoms, 256 k-points, spin-polarised, light settings) on 4 vCPUs, summing to 2.2 min.", "r²SCAN relaxation, 2 runs (4 atoms, 432 k-points, spin-polarised, 6 steps): 29 s each on 4 vCPUs (Intel Xeon).", "r²SCAN relaxation (4 atoms, 2,560 k-points, 5 steps): 8 s on 16 vCPUs (AMD EPYC).", "r²SCAN single point with band energies (4 atoms, 576 k-points, bands at 234 k-points): 10 s on 4 vCPUs (AMD EPYC).", "r²SCAN single point with density of states (4 atoms, 2,000 k-points): 12 s on 4 vCPUs (Intel Xeon).", "r²SCAN+SOC single point with density of states (4 atoms, 2,000 k-points): 12 s on 16 vCPUs (AMD EPYC).", "Together these used 20 vCPU-minutes."]}}